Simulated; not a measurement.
{"material": "La2Al2I", "space_group": "P6_3/mmc (194)", "method": "Plane-wave PAW DFT in our DFT code, on a perfect, fully ordered crystal, which may really be disordered, or stable only at another pressure or temperature. The main method, r²SCAN, relaxed it at 0 K within its space group, and searched its primitive cell for a lower electronic or magnetic state. Its Fermi surface is in r²SCAN, PBEsol, LAK (the meta-GGA of Lebeda, Aschebrock and Kümmel), HSE06 and r²SCAN with spin–orbit coupling, all from that structure and any moments, with no further search. Spin–orbit coupling is left out unless it's named. The interpolated bands were cut into sheets at a row of energies, for a thermal mean at 295 K, and Chambers's formula was summed over the electrons' semiclassical orbits on them, without magnetic breakdown. Except in any section on phonons, the scattering isn't calculated. Every state is assumed to have either the same mean free path λ or the same relaxation time, whose size then cancels from the weak-field Hall coefficient.", "definitions": "The Hall tensor R is that of E = (R B) × J, and is negative for electrons. Its mean is a third of its trace. The Hall density is 1/|eR|, from that mean, and counts the carriers only for a single round pocket. ρλ is the resistivity times an equal path, and its mean is that of the mean conductivity. The Hall mobility is the size of the mean R over the mean resistivity, so in an anisotropic metal it mixes directions. It's left out where the anisotropy is extreme, or puts it above the mobility for every choice of axes. The ballistic conductance is per area of the named plane. x lies along a, y in the plane of a and b, and z at right angles to both.", "tests": "Our tests, as shares of a Hall tensor's largest component (or of 0.5e-10 m³/C, if that is more), for assumed scattering: in the main method, finer meshes and sheets moved about 4,000 metals' tensors at 0 K by a median 0.3%, about one in 100 by over 10%, and the worst by 56%. Our own sum over the triangles stands in for the orbits where the usual sheets failed, where ρλ differs over tenfold between directions, or where the tensors at 0 and 295 K lie very far apart. In PBEsol, VASP with BoltzTraP2 repeated 131 cells of up to 8 atoms within a median 2.5% for equal paths and 5% for equal times, though a tenth were over about 20% off, and the worst 73%. The finer settings moved the mean transverse magnetoresistance at 100 T nm by a median 0.3% of itself and up to 20%, where it's over 0.001%. HSE06's k-mesh is twice as coarse as the others', and neither it nor the phonons' meshes were tested.", "lab_check": "Our Hall coefficients missed their lab check, which was fixed beforehand for equal paths. In 15 nonmagnetic compounds at room temperature, two of them silicides and none an aluminide, the main method's differed from the measured ones by a median 59%, with one sign wrong, and 5 of 14 elements' signs were wrong too. For equal times the compounds' differed by 57%, with no sign wrong. With the phonons' own scattering they differed by 39%, with no sign wrong, in the 14 that gave a value. Most of the measurements are of films or were read off figures, and three doubtful ones were left out. Other studies of three of our worst misses, which we looked for only afterwards, differ from those used by up to tenfold and lie nearer to ours, so these figures may overstate our errors up to twofold.", "doubts": ["Dispersion may matter to its structure, and was left out, so any weakly bound layers or chains may lie too far apart.", "Some of these results are doubtful; see the notes after them."], "with_the_phonons'_scattering": "Its phonons weren't calculated, so its stability is unchecked too.", "Hall_coefficient_at_295_K_for_assumed_scattering_1e-10_m3_C": {"r²SCAN": {"equal_mean_free_paths": {"field along a": 1.77, "field along c": -3.35, "mean": 0.061}, "equal_relaxation_times": {"field along a": 0.495, "field along c": -3.22, "mean": -0.745}}, "PBEsol": {"equal_mean_free_paths": {"field along a": 1.85, "field along c": -3.1, "mean": 0.204}, "equal_relaxation_times": {"field along a": -0.046, "field along c": -2.69, "mean": -0.926}}, "LAK": {"equal_mean_free_paths": {"field along a": 1.82, "field along c": -3.48, "mean": 0.058}, "equal_relaxation_times": {"field along a": 0.718, "field along c": -3.42, "mean": -0.662}}, "HSE06": {"equal_mean_free_paths": {"field along a": 2.01, "field along c": -3.01, "mean": 0.337}, "equal_relaxation_times": {"field along a": 1.2, "field along c": -2.86, "mean": -0.15}}, "r²SCAN with spin–orbit coupling": {"equal_mean_free_paths": {"field along a": 1.99, "field along c": -3.38, "mean": 0.199}, "equal_relaxation_times": {"field along a": 0.286, "field along c": -3.24, "mean": -0.89}}}, "its_mean_for_equal_paths": {"sign": "All 5 methods with a value have it positive, though they share that assumption.", "range_across_methods_1e-10_m3_C": 0.279, "as_percent_of_their_mean_size": 160.0, "equal_times_give_the_opposite_sign_in": ["r²SCAN", "PBEsol", "LAK", "HSE06", "r²SCAN with spin–orbit coupling"]}, "by_band_in_r²SCAN_for_equal_paths": {"about": "The bands near the Fermi level, upwards in energy, but for those with next to no part. Two that a screw axis sticks together on a face of the zone count as one.", "bands": [{"percent_of_the_conductivity": 0.0, "part_of_the_mean_Hall_coefficient_1e-10_m3_C": 0.008}, {"percent_of_the_conductivity": 100.0, "part_of_the_mean_Hall_coefficient_1e-10_m3_C": 0.052}]}, "magnetoresistance": {"about": "The rise of the resistivity in a field, in % and to no finer than 0.001, for equal paths. It depends only on the field times the path. A mean is over fields and currents along x, y and z. These values have no lab check.", "transverse_mean": {"r²SCAN": {"100 T nm": 0.53, "1000 T nm": 30.0}, "PBEsol": {"100 T nm": 0.54, "1000 T nm": 31.0}, "LAK": {"100 T nm": 0.53, "1000 T nm": 30.0}, "HSE06": {"100 T nm": 0.51, "1000 T nm": 30.0}, "r²SCAN with spin–orbit coupling": {"100 T nm": 2.8, "1000 T nm": 81.0}}, "longitudinal_mean": {"r²SCAN": {"100 T nm": 0.41, "1000 T nm": 12.0}, "PBEsol": {"100 T nm": 0.38, "1000 T nm": 11.0}, "LAK": {"100 T nm": 0.41, "1000 T nm": 12.0}, "HSE06": {"100 T nm": 0.4, "1000 T nm": 12.0}, "r²SCAN with spin–orbit coupling": {"100 T nm": 0.41, "1000 T nm": 10.0}}, "in_r²SCAN_at_100_T_nm": {"field along x": {"current along x": 0.17, "current along y": 0.16, "current along z": 1.0}, "field along y": {"current along x": 0.16, "current along y": 0.17, "current along z": 1.0}, "field along z": {"current along x": 0.39, "current along y": 0.39, "current along z": 0.89}}}, "Fermi_surface": {"r²SCAN": {"rho_lambda_1e-16_ohm_m2": {"along a": 21.8, "along c": 172.0, "mean": 30.7}, "mean_speed_1e5_m_s": 5.16, "ballistic_conductance_1e15_S_m2": {"(0001)": 0.0905, "(10-10)": 0.297, "(11-20)": 0.303, "(10-11)": 0.291}}, "PBEsol": {"rho_lambda_1e-16_ohm_m2": {"along a": 22.1, "along c": 155.0, "mean": 30.9}, "mean_speed_1e5_m_s": 4.57, "ballistic_conductance_1e15_S_m2": {"(0001)": 0.0954, "(10-10)": 0.294, "(11-20)": 0.3, "(10-11)": 0.288}}, "LAK": {"rho_lambda_1e-16_ohm_m2": {"along a": 21.7, "along c": 177.0, "mean": 30.6}, "mean_speed_1e5_m_s": 5.36, "ballistic_conductance_1e15_S_m2": {"(0001)": 0.0891, "(10-10)": 0.298, "(11-20)": 0.305, "(10-11)": 0.292}}, "HSE06": {"rho_lambda_1e-16_ohm_m2": {"along a": 22.0, "along c": 159.0, "mean": 30.9}, "mean_speed_1e5_m_s": 5.96, "ballistic_conductance_1e15_S_m2": {"(0001)": 0.0919, "(10-10)": 0.294, "(11-20)": 0.3, "(10-11)": 0.289}}, "r²SCAN with spin–orbit coupling": {"rho_lambda_1e-16_ohm_m2": {"along a": 21.7, "along c": 179.0, "mean": 30.7}, "mean_speed_1e5_m_s": 5.15, "ballistic_conductance_1e15_S_m2": {"(0001)": 0.088, "(10-10)": 0.297, "(11-20)": 0.304, "(10-11)": 0.291}}}, "at_0_K": {"Hall_coefficient_1e-10_m3_C": {"r²SCAN": {"equal_mean_free_paths": {"field along a": 1.67, "field along c": -3.21, "mean": 0.047}, "equal_relaxation_times": {"field along a": 0.187, "field along c": -3.18, "mean": -0.934}}}, "largest_change_of_a_component_with_finer_meshes_and_sheets_in_r²SCAN": {"equal_mean_free_paths": {"1e-10_m3_C": 0.005, "percent_of_the_largest_component": 0.1}, "equal_relaxation_times": {"1e-10_m3_C": 0.009, "percent_of_the_largest_component": 0.3}}}, "copper_calculated_likewise": {"Hall_coefficient_at_295_K_1e-10_m3_C": {"with_the_phonons'_scattering": {"r²SCAN": -0.399, "PBEsol": -0.389, "RPBE": -0.477}, "equal_mean_free_paths": {"r²SCAN": -0.357, "PBEsol": -0.358, "LAK": -0.35, "HSE06": -0.375}, "equal_relaxation_times": {"r²SCAN": -0.452, "PBEsol": -0.453, "LAK": -0.444, "HSE06": -0.472}}, "transverse_magnetoresistance_at_100_T_nm_percent": {"r²SCAN": 0.027, "PBEsol": 0.027, "LAK": 0.027, "HSE06": 0.028}}, "structure_in_r²SCAN": {"conventional_cell": {"lengths_A": [4.3962, 4.3962, 17.8316], "angles_deg": [90.0, 90.0, 120.0]}, "primitive_vectors_A": [[4.3962, 0.0, 0.0], [-2.1981, 3.8072, 0.0], [0.0, 0.0, 17.8316]], "fractional_sites": [["La", 0.0, 0.0, 0.1181], ["La", 0.0, 0.0, 0.6181], ["La", 0.0, 0.0, 0.8819], ["La", 0.0, 0.0, 0.3819], ["Al", 0.3333, 0.6667, 0.5062], ["Al", 0.6667, 0.3333, 0.0062], ["Al", 0.6667, 0.3333, 0.4938], ["Al", 0.3333, 0.6667, 0.9938], ["I", 0.3333, 0.6667, 0.25], ["I", 0.6667, 0.3333, 0.75]]}, "notes_on_the_results": {"doubts": ["In HSE06 the program warned of a possible lower state, with a gap or unpaired spins, though true metals can get that warning too. None was searched for.", "The mean Hall coefficient's sign depends on the scattering: r²SCAN's for equal paths is the opposite of that for equal times, and so may be wrong.", "In r²SCAN its ρλ differs 7.9-fold between directions, so a polycrystal's Hall coefficient can lie far from this mean."]}, "run_times": ["r²SCAN relaxation of the crystal, with a search for lower electronic states, in our DFT code (10 atoms): 161 s on 32 vCPUs (Intel Xeon).", "r²SCAN Fermi sheets at 295 K, with their orbits in a magnetic field, in our DFT code (10 atoms): 21 s on 16 vCPUs (AMD EPYC).", "r²SCAN Fermi sheets at 0 K, with their orbits in a magnetic field, in our DFT code, 2 runs (10 atoms): 20 to 25 s each on 16 vCPUs (AMD EPYC, Intel Xeon).", "PBEsol Fermi sheets at 295 K, with their orbits in a magnetic field, in our DFT code (10 atoms): 19 s on 16 vCPUs (AMD EPYC).", "LAK Fermi sheets at 295 K, with their orbits in a magnetic field, in our DFT code (10 atoms): 23 s on 16 vCPUs (AMD EPYC).", "HSE06 Fermi sheets at 295 K, with their orbits in a magnetic field, in our DFT code (10 atoms): 37 s on 16 vCPUs (AMD EPYC).", "r²SCAN with spin–orbit coupling Fermi sheets at 295 K, with their orbits in a magnetic field, in our DFT code (10 atoms): 69 s on 16 vCPUs (AMD EPYC)."]}